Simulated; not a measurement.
{"formula": "Ba4SrLa3Te8", "space_group": "R-3m", "property": "Bader charges", "method": {"name": "r²SCAN+rVV10, with Bader's analysis of the density", "program": "our DFT code", "known_error": "In our tests on over 100 crystals, our DFT code's and VASP's mean charges of an element differed by 0.01 e in the median, and by about 0.3 e at most, in perchlorates, where our DFT code's match a calculation with all the electrons."}, "notes": ["A Bader charge is not an oxidation state: in a salt it's usually smaller, and in an alloy it also counts how the atoms share the space.", "Our own script averages the atoms' charges, and gives any maximum of the density on a bond between two like atoms of a non-metal or metalloid to those atoms.", "Electrons between the atoms, as in an electride, count as an atom's unless the density has a maximum there.", "The values leave out spin–orbit coupling."], "structure": {"cell": {"a": 9.461, "c": 23.601}, "sites": [["Ba", "3a", 0, 0, 0], ["Ba", "9e", 0.5, 0, 0], ["Sr", "3b", 0, 0, 0.5], ["La", "9d", 0.5, 0, 0.5], ["Te", "6c", 0, 0, 0.2434], ["Te", "18h", 0.1651, 0.8349, 0.0896]], "relaxed_in": "r²SCAN+rVV10", "starting_structure": "a calculated one from the Alexandria database"}, "values": {"mean_charges_e": {"Ba": 1.31, "Sr": 1.45, "La": 1.62, "Te": -1.44}, "mean_basin_volumes_Å3": {"Ba": 29.4, "Sr": 20.4, "La": 25.2, "Te": 49.5}}, "ground_state": {"method": "r²SCAN+rVV10", "program": "our DFT code", "energy_above_hull_meV_per_atom": 28, "magnetic_order": "none"}, "run_times": {"this_property": ["Our DFT code, r²SCAN+rVV10 single point with Bader charges (16 atoms, 7×7×7 k-mesh): 31 s on 16 vCPUs (Intel Xeon)."]}}